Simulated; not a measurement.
{"formula": "CaCuCrSe3", "space_group": "P2_1/m", "property": "relaxed structure and formation energy", "method": {"name": "r²SCAN", "program": "dft", "known_error": "On compounds other than oxides and halides in our tests, it missed measured formation enthalpies by 0.06 eV per atom and volumes by 1.6% on average. Its competing phases and elements may have used any of our builds. Put on one zero, their energies agreed within 0.13 meV per atom in nine of ten, but about one magnetic run in fifty ended in another state."}, "notes": ["A learned potential took the relaxation's first steps, and DFT finished it. No distortion of lower symmetry was looked for, except any that an order of spins or orbitals brings, so the crystal may be unstable against one.", "The hull is built from a list of measured and predicted phases of these elements, in the same method. Most of those were relaxed by a learned potential and then loosely by DFT, which in a few left the potential's cell as it was.", "In our tests the cohesive energies of 22 transition metals missed by 0.4 eV per atom on average, and a compound carries its elements' errors in proportion.", "A label such as Se1 counts that element's sites, in the structure's order.", "Our list of phases has no other structure of this formula, so none was compared.", "Its gap is called direct or indirect in the zone of the magnetic cell, which is twice as large as the crystal's primitive cell and folds its bands.", "r²SCAN can choose the wrong magnetic order, or give one to a crystal that really has none."], "caution": "Some of these results are doubtful; see the notes after them.", "structure": {"cell": {"a": 7.676, "b": 3.832, "c": 8.618, "beta": 104}, "sites": [["Ca", "2e", 0.1946, 0.25, 0.2567], ["Cu", "2e", 0.0769, 0.25, 0.5842], ["Cr", "2e", 0.6682, 0.25, 0.1569], ["Se", "2e", 0.1137, 0.25, 0.8715], ["Se", "2e", 0.5588, 0.25, 0.854], ["Se", "2e", 0.7426, 0.25, 0.4675]], "relaxed_in": "r²SCAN", "before_relaxation": {"source": "a calculated one from the Open Quantum Materials Database", "space_group": "P2_1/m", "cell": {"a": 7.495, "b": 3.839, "c": 8.808, "beta": 104.57}, "sites": [["Ca", "2e", 0.2059, 0.25, 0.2694], ["Cu", "2e", 0.0791, 0.25, 0.5894], ["Cr", "2e", 0.6727, 0.25, 0.1575], ["Se", "2e", 0.1051, 0.25, 0.87], ["Se", "2e", 0.5601, 0.25, 0.8607], ["Se", "2e", 0.733, 0.25, 0.4614]]}}, "values": {"formation_energy_eV_per_atom": -1.125, "energy_above_hull_meV_per_atom": 64, "cohesive_energy_eV_per_atom": 3.97, "band_gap_eV": 0.3, "gap_is_direct": false, "least_direct_gap_eV": 0.51, "density_g_per_cm3": 5.3, "volume_Å3_per_atom": 20.49, "magnetic_order": "antiferromagnetic", "kind_of_order_is_decided_in_this_method": true, "net_moment_μB_per_formula_unit": 0.0, "dimensions_of_bonding": 3, "is_polar": false, "nearest_neighbours_Å": {"Cu–Se": 2.42, "Cr–Se": 2.54, "Ca–Se": 3.0}, "neighbours": {"Ca": "7 Se at 3.00 to 3.23 Å and 1 Cu at 3.16 Å", "Cu": "4 Se (1 at 2.42, 2 at 2.47 and 1 at 2.52 Å) and 2 Cu at 2.52 Å [CuSe₄ tetrahedron, angles 102 to 119°]", "Cr": "6 Se at 2.54 to 2.60 Å [CrSe₆ octahedron, angles 84 to 96°]", "Se1": "1 Cu at 2.42 Å, 2 Cr at 2.59 Å and 3 Ca (2 at 3.04 and 1 at 3.23 Å)", "Se2": "3 Cr (1 at 2.54 and 2 at 2.58 Å) and 2 Ca at 3.01 Å", "Se3": "3 Cu (2 at 2.47 and 1 at 2.52 Å), 1 Cr at 2.60 Å and 2 Ca at 3.00 Å"}, "shortest_distances_of_other_pairs_Å": {"Cu–Cr": 3.22, "Cr–Cr": 3.78, "Ca–Ca": 3.83, "Ca–Cr": 3.92}, "lowest_mixture_of_other_formulas": [{"formula": "CuCr2Se4", "space_group": "Fd-3m", "share_of_atoms": 0.583, "formation_energy_eV_per_atom": -0.709, "structure_is_from": "the Materials Project"}, {"formula": "CaSe", "space_group": "Fm-3m", "share_of_atoms": 0.333, "formation_energy_eV_per_atom": -2.324, "structure_is_from": "the Materials Project"}, {"formula": "Cu", "share_of_atoms": 0.083}], "energy_above_that_mixture_meV_per_atom": 64}, "notes_on_the_results": {"notes": ["Through its 7 Se, Ca shares faces with 2 Ca, edges with 2 Ca, 3 Cu and 4 Cr, and corners with 3 Cu and 6 Cr. Through its 4 Se, Cu shares edges with 3 Ca, 2 Cu and 2 Cr, and corners with 3 Ca, 2 Cu (Cu–Se–Cu 102°) and 1 Cr. Through its 6 Se, Cr shares edges with 4 Ca, 2 Cu and 4 Cr, and corners with 6 Ca and 1 Cu.", "The formation energy is relative to fcc Ca, fcc Cu, antiferromagnetic bcc Cr and trigonal Se.", "Calculated moments can open a gap as narrow as this crystal's in one that is really a metal, as r²SCAN's do in TaSe₂, though a real gap may also be wider."]}, "run_times": {"relaxation_and_ground_state": ["The learned potential PET-OMat, first guess at the structure, which DFT may not use (12 atoms): 11 s on 4 vCPUs (AMD EPYC).", "r²SCAN single point, 6 runs (12 atoms): from 13 s (80 k-points, light settings) to 29 s (80 k-points, spin-polarised, light settings) on 4 vCPUs (AMD EPYC), summing to 2.0 min.", "r²SCAN single point, 12 runs (spin-polarised): from 9 s (12 atoms, 96 k-points, light settings) to 37 s (48 atoms, 24 k-points, light settings) on 16 vCPUs (AMD EPYC), summing to 3.7 min.", "r²SCAN relaxation (12 atoms, 80 k-points, spin-polarised, 6 steps): 18 s on 16 vCPUs (AMD EPYC).", "r²SCAN single point with band energies, 3 runs (24 atoms, 80 k-points, spin-polarised): from 34 s (bands at 15 k-points) to 90 s (bands at 103 k-points) on 16 vCPUs (AMD EPYC), summing to 2.7 min.", "Together these used 1.9 vCPU-hours."]}}